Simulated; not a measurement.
{"formula": "SbOF3", "space_group": "P-1", "property": "refractive index and optical absorption", "method": {"name": "r²SCAN+rVV10 by independent particles, moved to HSE06's gap, without excitons, local fields, phonons or spin–orbit coupling", "program": "dft", "known_error": "In our tests on 54 crystals with direct gaps over 1.2 eV, it missed the refractive index measured below the gap by 3% on average, while Abbe numbers were about a quarter too high, and absorption near the edge was often only half the measured."}, "notes": ["Local fields would lower the index and the absorption most for light polarised perpendicular to its layers. In our tests on four layered semiconductors, that index less the one within the layers was 0.2 to 0.6 too high, so a large birefringence may be half the real one, and a small one many times too small or of the wrong sign. If p, d or f levels of Sb form a band edge, spin–orbit coupling mixes them, which can brighten a weak or forbidden transition, though not one that parity forbids, and can shrink the spread between polarisations.", "The remaining notes are on the crystal's structure and ground state.", "The gap of a halide in r²SCAN+rVV10 is typically 25 to 35% too narrow, by our tests."], "caution": "The crystal's structure or ground state is in some doubt; see the notes after the results.", "values": {"refractive_index_at_long_wavelengths": 1.53, "electronic_permittivity": 2.35, "refractive_index_at_589_nm": 1.55, "refractive_index_at_589_nm_by_polarisation": {"at 19° from a": 1.53, "at 29° from b": 1.55, "at 15° from c": 1.57}, "birefringence_at_long_wavelengths": 0.036, "birefringence_at_589_nm": 0.039, "abbe_number": 49, "onset_of_direct_absorption_at_1_per_μm_eV": 5.09, "onset_above_band_gap_eV": 0.19, "onset_of_direct_absorption_at_10_per_μm_eV": 5.78, "direct_absorption_at_589_nm_per_μm": 0, "efficiency_of_an_ideal_solar_cell_0.5_μm_thick_by_direct_absorption_percent": 0.0}, "structure": {"cell": {"a": 5.428, "b": 7.787, "c": 8.277, "alpha": 95.45, "beta": 115.01, "gamma": 100.42}, "sites": [["Sb", "2i", 0.0284, 0.0281, 0.2103], ["Sb", "2i", 0.0877, 0.3159, 0.5736], ["O", "2i", -0.1288, 0.1097, 0.6031], ["O", "2i", -0.0315, 0.2312, 0.3215], ["F", "2i", -0.0641, 0.1413, -0.0159], ["F", "2i", 0.2336, 0.559, 0.5191], ["F", "2i", 0.184, 0.4475, 0.8003], ["F", "2i", 0.3437, 0.1038, 0.9062], ["F", "2i", 0.4011, 0.1292, 0.2699], ["F", "2i", 0.4458, 0.2766, 0.6463]], "relaxed_in": "r²SCAN+rVV10", "starting_structure": "a calculated one from the Materials Project"}, "ground_state": {"method": "r²SCAN+rVV10", "program": "dft", "energy_above_hull_meV_per_atom": 33, "magnetic_order": "none"}, "notes_on_the_results": {"notes": ["Every transition is moved up by 1.25 eV, which makes the least direct gap 4.95 eV, as in HSE06. The band gap in HSE06 is 4.90 eV, and without phonons nothing is absorbed between the two.", "The transition across r²SCAN+rVV10's least direct gap, at Γ, is weak: its Kane energy 2|p|²/m is 0.36 eV, as a mean over polarisations. That is summed over the 2 transitions within about 0.03 eV of the lowest. The first transition at that point whose mean Kane energy is 1 eV or more lies 0.48 eV higher.", "Some polarisation reaches 1 per μm at 4.99 eV, and at 5.42 eV all of them do, a spread of 0.43 eV. The first polarisation lies at 26° from a and the last at 62° from c, 84° apart.", "Up to 12 eV, the mean ε₂, smoothed by 0.1 eV, has peaks of 1.0 at 8.5 eV and 2.3 at 11.0 eV.", "The onsets share the error of HSE06's gap. In our tests on crystals other than halides to which it gave 4 to 6 eV, HSE06 missed 14 measured band gaps by 0.4 eV on average, nearly always too narrow, and 28 edges of absorption by as much, either way.", "The remaining notes are on the crystal's structure and ground state.", "The crystal's relaxation moved far from the starting structure.", "Another structure of this formula, one built by analogy with a form of IOF₃, in space group P2_12_12_1, whose strongest bonds, judged by their lengths, form a three-dimensional network, lies 27 meV per atom below the crystal."]}, "run_times": {"this_property": ["HSE06 single point with band energies (20 atoms, 18 k-points, bands at 6 k-points): 12 s on 16 vCPUs (AMD EPYC).", "r²SCAN+rVV10 single point with independent-particle optics (20 atoms, 60 k-points, 148 bands, k·p interpolation between the k-points): 31 s on 16 vCPUs (AMD EPYC).", "r²SCAN+rVV10 single point with independent-particle optics (20 atoms, 60 k-points, 1 k-point for the optics, 37 empty bands): 26 s on 16 vCPUs (AMD EPYC).", "Together these used 18 vCPU-minutes."]}}